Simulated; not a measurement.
{"film": "amorphous In–Ga–Zn oxide (In:Ga:Zn = 3:1:1)", "defect": "an oxygen vacancy", "method": "Plane-wave PAW DFT in VASP 6.6.1, with the potentials In_d, Ga_d_GW, Zn, O and H, at 450 eV, in a periodic amorphous cell of about 72 metal atoms, made self-consistent at the one k-point (¼, ¼, ¼). Each run begins with a rough one in PBEsol, which in a charged cell gives a BRMIX warning, as it starts from neutral atoms. Every run is a single point at a structure that r²SCAN relaxed in our DFT code, in a cell that a learned potential had quenched. A defect's structure is a minimum from a search about one site. It needn't be the lowest there, nor its charge the stable one. The cell has one defect for about 100 O, and a uniform background cancels any charge. Its O are matched to the perfect film's by the least movement, which also names any vacant site, and a distance from the defect is from the nearest of that site and its H. r²SCAN and LAK are meta-GGAs, and HSE06 is a screened hybrid. A shift is a core electron's binding energy, as XPS sees it, less its element's mean in the perfect cell. An initial-state shift has no hole, and is that of the depth of r²SCAN's 1s level, for the metals too. A shift with the hole comes from the cost in total energy of taking an electron from one atom's O 1s, In 3d, Ga 2p or Zn 2p shell and out of the cell, while the valence electrons relax, without spin, and the atoms and the other core electrons are held. That cost less the 1s level's depth is set against its mean over eight O, or two atoms of that metal, drawn at random from the perfect cell, and the difference is added to the initial-state shift. A defect's cell is aligned with the perfect one on the levels of the half of the atoms that lie furthest from the defect. The atoms described are any hydroxyl's O, the nearest metal to any H on metal and, where electrons are trapped, the nearby metal or pair of metals whose spheres gain most s electrons in r²SCAN. Beside an H, those must also match the metals that hold the electrons in our DFT code. If that leaves no O or no metal, the most changed one is added, which is that within 4 Å whose 1s level the defect moves most, up or down. In, Ga and Zn count as bonded to O within 2.65, 2.35 and 2.5 Å, and to H within 2.45, 2.2 and 2.25, and H to O within 1.3.", "film's_making": "The film is modelled by 8 cubic, periodic and stoichiometric cells of 168 atoms, with no surface and no hydrogen of their own. A learned potential cooled each from a melt, at 10 K/ps from 1,900 to 700 K, at no pressure. r²SCAN relaxed the cells to zero pressure, though a cube keeps a shear stress of about 1 GPa, and aged them: it put a vacancy (neutral, and +2) or a proton at each O, or a hydride beside each metal atom, relaxed, undid that and relaxed again, and kept any form that was over 0.04 eV lower with no O–O or metal–metal bond. A wider search can still find lower ones. A sputtered or ALD film isn't made so, and its structure may differ.", "known_errors": "An initial-state shift can have the wrong sign beside a defect: in our first 450 or so defects, r²SCAN's hole added 0.4 to 1.0 eV at a hydroxyl, and took 0.3 to 1.0 eV from a metal with trapped electrons, 0.2 ± 0.1 from a hydride's metal and 0.1 ± 0.2 from an O beside a vacancy. Beside a charged defect that was alone, with no free carriers, the shifts would be roughly 0.2 eV higher for each positive charge and lower for each negative one, which can be 100% of them, and that isn't added. The few drawn atoms leave the zero of the shifts with a hole unsure by about 0.04 eV, or 8% of a shift of 0.5 eV. In five defects' cells, a cutoff of 600 eV or four k-points moved r²SCAN's shifts by at most 0.01 eV, or 2% of their mean size. Between gases, such shifts were within about 5% of those of PySCF with all electrons, though each metal had only two or three gases. No larger cell was tried, and no second code has repeated a film.", "lab_check": "Against hydroxyls' measured O 1s shifts in eight crystalline hydroxides and oxyhydroxides, r²SCAN's were 14% (0.16 eV) off on average, mostly too small, which passes our bar of 25%. LAK's and HSE06's were 12% off. In amorphous InGaZnO₄, ZnGa₂O₄ and ZnAl₂O₄, seven separations of O 1s from a metal's line, less the same in that metal's own oxide, were 92% (0.23 eV) off in r²SCAN, which misses that bar, though the sources themselves scatter by 0.1 to 0.3 eV. The shifts of metal–metal bonds in GaSe and InSe had the right sign and were 33% too small, but are too few for a test. No shift at a vacancy or a hydride was checked.", "series": "XPS shifts: oxygen vacancies in amorphous In–Ga–Zn oxide (In:Ga:Zn = 3:1:1)", "cell": {"name": "cell 4, site 144", "atoms_with_no_defect": "In42 Ga14 Zn14 O98", "side_Å": 13.01, "film's_density_g/cm³": 6.27}, "charge": "0", "metals_about_the_vacant_site_in_the_perfect_film": "InZn3", "atoms_within_4_Å_of_the_defect_or_described_below,_by_their_numbers_in_this_cell,_xyz_in_Å": "the vacant site: 0.00 0.00 0.00; In 23: -0.81 0.46 0.81; Zn 57: -0.60 -0.94 -1.67; Zn 56: 1.93 -0.31 1.45; O 92: 0.45 0.41 2.59; O 117: 0.03 2.31 -1.40; O 125: 2.70 0.42 -0.21; Zn 65: 1.73 2.12 -0.40; O 154: -1.46 -2.35 1.06; O 139: 1.00 -0.44 -2.82; O 126: 1.78 -2.16 1.36; O 80: -1.58 2.31 1.60; Zn 64: 2.63 -0.98 -1.72; O 103: -2.55 -0.74 -2.09; Zn 68: 0.93 1.51 -2.94; O 97: 1.49 2.97 1.33; O 102: -0.73 -2.91 -2.01; In 9: 0.20 -3.18 2.16", "atoms": [{"line": "O 1s of atom 126", "is": "the most changed O within 4 Å", "neighbours_(and_how_many_O_each_metal_has)": "Ga at 1.83 Å (4 O), Zn at 1.86 Å (4 O), In at 2.04 Å (5 O)", "from_the_defect_Å": 3.11, "in_the_perfect_film": "Ga at 1.89 Å (4 O), Zn at 1.91 Å (5 O), In at 2.11 Å (5 O), In at 2.29 Å (5 O)", "moved_from_there_Å": 0.53, "initial-state_shift_in_r²SCAN_eV": -0.32, "of_which_the_change_from_the_perfect_film_eV": -0.71, "shift_with_the_hole_eV": {"r²SCAN": -0.05, "LAK": -0.07, "HSE06": -0.07}}, {"line": "In 3d of atom 23", "is": "a metal with a share of the trapped electrons", "neighbours": "O at 2.15 and 2.18 Å; nearest metal Zn at 2.85 Å", "from_the_defect_Å": 1.23, "in_the_perfect_film": "O at 2.08, 2.08, 2.17, 2.18 and 2.36 Å; nearest metal Zn at 3.01 Å", "moved_from_there_Å": 1.02, "s_electrons_gained_in_r²SCAN": 0.28, "initial-state_shift_in_r²SCAN_eV": 0.68, "of_which_the_change_from_the_perfect_film_eV": 0.24, "shift_with_the_hole_eV": {"r²SCAN": 0.05, "LAK": 0.07, "HSE06": 0.05}}], "other_atoms_within_4_Å": {"columns": "the atom (and its neighbours), its distance from the defect in Å, its initial-state shift in r²SCAN, and the change in that from the perfect film, in eV", "rows": ["Zn 57 (3 O, was 4 O) 2.00 0.77 0.67", "Zn 56 (4 O, was 5 O) 2.43 0.06 0.02", "O 92 (In2Zn2) 2.66 -0.09 0.10", "O 117 (GaZn2) 2.70 0.11 0.33", "O 125 (InZn3) 2.74 0.04 0.22", "Zn 65 (4 O) 2.77 0.32 0.18", "O 154 (In3, was In4) 2.96 -0.10 -0.46", "O 139 (Zn4) 3.02 0.62 0.24", "O 80 (In4) 3.22 0.18 0.02", "Zn 64 (4 O) 3.29 0.15 0.17", "O 103 (InGaZn) 3.38 0.15 -0.08", "Zn 68 (4 O) 3.43 0.39 0.49", "O 97 (In2Zn2) 3.58 -0.06 -0.09", "O 102 (In3Zn) 3.61 -0.14 -0.11", "In 9 (5 O) 3.85 -0.23 -0.40"]}, "initial-state_shifts_in_r²SCAN_of_the_cell's_97_O": {"mean_change_from_the_perfect_film_of_the_10_within_4_Å_eV": -0.05, "greatest_eV": {"here": 0.74, "at_the_same_sites_in_the_perfect_film": 0.81}, "number_over_+0.8_eV": {"here": 0, "at_the_same_sites_in_the_perfect_film": 1}}, "mean_seconds_for_one_hole_on_16_vCPUs,_with_the_last_two_starting_from_r²SCAN's_orbitals": {"the start in PBEsol": 304, "r²SCAN": 514, "LAK": 664, "HSE06": 3052}, "run_times": ["r²SCAN ground state, with core levels and field gradients, in VASP, 2 runs (167 to 168 atoms): 458 to 842 s each on 16 vCPUs (AMD EPYC).", "single points with a core hole in r²SCAN, then LAK, then HSE06, in VASP, 2 runs (167 atoms): 4,275 to 4,798 s each on 16 vCPUs (AMD EPYC, Intel Xeon).", "LAK ground state, with core levels and field gradients, in VASP (167 atoms): 906 s on 16 vCPUs (Intel Xeon).", "HSE06 ground state, with core levels and field gradients, in VASP (167 atoms): 3,235 s on 16 vCPUs (AMD EPYC)."]}